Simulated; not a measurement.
{"formula": "BaPdAl9", "space_group": "P6_3/mmc", "property": "electric field gradients and quadrupole couplings", "method": {"name": "r²SCAN", "program": "our DFT code", "known_error": "In our tests on 74 crystals, 83 quadrupole couplings of various elements lay typically 10% from the measured ones, and within 25% four times in five, though small ones can be far off."}, "notes": ["The gradients are for atoms at rest. Vzz is the tensor's principal value of largest size. A coupling is the size of eQVzz/h, for the isotope's tabulated quadrupole moment Q (Stone, IAEA, INDC(NDS)-0833, 2021). A site's number counts its element's sites in the structure's order.", "The gradient at Pd is what is left of large parts that cancel. In our repeats of gradients over 0.3 × 10²¹ V/m² that passed our other checks, our DFT code's and VASP's sizes differed by over a quarter at 3 of 36 sites of Pd and 12 of 55 of Pt."], "caution": "Some of these results are doubtful; see the notes after them.", "structure": {"cell": {"a": 7.653, "c": 8.311}, "sites": [["Ba", "2b", 0, 0, 0.25], ["Pd", "2c", "1/3", "2/3", 0.25], ["Al", "6h", 0.5274, 0.0548, 0.25], ["Al", "12k", 0.21, 0.42, 0.0076]], "relaxed_in": "r²SCAN", "starting_structure": "a guess, made by putting other elements into another crystal's structure, and relaxing or resizing it with learned potentials"}, "values": {"sites": {"Ba": {"Vzz_1e21_V_per_m2": -1.42, "asymmetry": 0.0, "isotope": "137Ba", "quadrupole_coupling_size_MHz": 8.09, "highest_NQR_line_MHz": 4.05}, "Pd": {"Vzz_1e21_V_per_m2": -0.46, "asymmetry": 0.0, "isotope": "105Pd", "quadrupole_coupling_size_MHz": 7.39, "highest_NQR_line_MHz": 2.22}, "Al1": {"Vzz_1e21_V_per_m2": 1.76, "asymmetry": 0.37, "Vzz_axis": "at right angles to c", "isotope": "27Al", "quadrupole_coupling_size_MHz": 6.26, "highest_NQR_line_MHz": 1.83}, "Al2": {"Vzz_1e21_V_per_m2": 0.74, "asymmetry": 0.99, "isotope": "27Al", "quadrupole_coupling_size_MHz": 2.63, "highest_NQR_line_MHz": 0.696}}}, "ground_state": {"method": "r²SCAN", "program": "our DFT code", "energy_above_hull_meV_per_atom": 7, "magnetic_order": "none"}, "notes_on_the_results": {"notes": ["By Löwdin's projections, Al1's p orbital along the axis of Vzz holds 0.63 electrons, and the two across it 0.71 each on average; Al2's p orbital along the axis of Vzz holds 0.70 electrons, and the two across it 0.73 each on average. These counts move charge from anions to cations, so they compare only between sites with like neighbours, and to about 0.03 electron. In our tests an imbalance of under 0.2 electron followed the gradient poorly.", "At Ba and Pd, a coarser mesh of k-points may change the gradient by up to a quarter, or by 0.04 × 10²¹ V/m² where it is small.", "Where the asymmetry is near 1, Vzz's sign and axis say little."]}, "run_times": {"this_property": ["Our DFT code, r²SCAN single point with electric field gradients, 2 runs (22 atoms): 7 s (294 k-points) and 13 s (648 k-points) on 16 vCPUs (AMD EPYC).", "Our DFT code, r²SCAN single point (22 atoms, 294 k-points): 11 s on 16 vCPUs (AMD EPYC).", "Together these used 8.3 vCPU-minutes."]}}